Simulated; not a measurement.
{"material": "amorphous Nb₀.₆Sc₀.₄O₂.₁ on 4H-SiC", "family": "amorphous insulators on GaN and silicon carbide", "design": {"channel": "4H-SiC", "host": "Nb", "guest": "Sc", "share": 0.4, "nitrogen": 0}, "what": "band alignment of amorphous Nb₀.₆Sc₀.₄O₂.₁ on 4H-SiC(0001)", "method": "The line-up is the mean of 10 stacks in r²SCAN, and the insulator's edges are the median of 6 vibrating cells in dielectric-dependent PBE0. All were quenched with the learned potential PET-MAD. The channel's edges are HSE06's, with spin–orbit coupling. The code is our DFT code, but for the channel's lattice and spin–orbit shift and the permittivity, which are VASP's. The interfaces are abrupt, with no interlayer. A stack has a gap if r²SCAN gives it over 0.3 eV at its one k-point. The others are averaged in, and the barriers are unsound if they are the majority. The optical permittivity is from r²SCAN in VASP.", "check_against_measurements": {"summary": "Barriers for holes were compared with 18 photoemission values from three groups, mostly of simple oxides on GaN. A change of insulator within one group's values was 0.63 eV off, against 1.03 eV for predicting no change, but among the metal oxides alone it was hardly better than predicting no change. Barriers for electrons failed the same check (1.6 eV off, no better than no change), and oxynitrides, the interface's own dipole and the other properties are unchecked.", "properties": {"barrier for holes": {"bar": "missed, with an error in a change of 0.63 eV, where 0.5 was allowed and predicting no change gives 1.03", "least_change_taken_as_resolved": "0.65 eV"}}, "failed": {"barrier for electrons": "an error in a change of 1.63 eV, against a bar of 0.50 and 1.60 for predicting no change"}}, "known_limit": "Against 12 measured cases on GaN and SiC, ten of this method's conduction edges were within about 0.8 eV, as often high as low. MgO's was about 3 eV too low, and that of an oxide of Al and Ti 1.5 eV too high. So a change in the barrier for electrons between insulators was no better than predicting none.", "caveats": ["By our own rule, a cell is partly crystallised if its cations' strongest Bragg peak is over half a perfect crystal's. Glassy ones have 0.15 to 0.4 of it, and some lie between.", "The hybrid's gaps of these glasses can miss those of real films by about 2 eV either way. Silica's is 9.9 eV against a measured 8.9 (Afanas'ev and Stesmans, 2000), and MgO's barriers on GaN are 2.3 eV for holes and 0.1 for electrons, against a measured 1.2 and 2.8 (Supardan and colleagues, 2019)."], "percent_of_stacks_with_a_gap": 90.0, "channel_gap_ev": 3.137, "values": {"electron_barrier_ev": -0.208, "hole_barrier_ev": 2.37, "insulator_gap_ev": 5.3}, "standard_errors_of_sampling": {"electron_barrier_ev": 0.117, "hole_barrier_ev": 0.148, "insulator_gap_ev": 0.145}, "partly_crystallised_but_counted_with_the_rest": {"stacks": "0 of 10", "cells_of_the_glass": "0 of 6"}, "definitions": "The barrier for holes is the channel's valence edge less the insulator's, and that for electrons is the insulator's conduction edge less the channel's. By our own rule, the glass's valence edge passes over one filled level for every 20 anions, which in oxides usually puts it 0.2 to 0.7 eV under the highest, and with nitrogen can put it further. Its conduction edge passes over up to as many empty levels that are spread over fewer than ten atoms.", "run_times": ["r²SCAN and HSE06 on the channel's crystal in our DFT code (8 atoms): 8 s on 16 vCPUs (Intel Xeon).", "melt, quench and vibrations of the glass with PET-MAD, 6 runs (99 atoms): 2,027 to 2,210 s each on 4 vCPUs (AMD EPYC).", "r²SCAN relaxation of the glass in our DFT code, 6 runs (99 atoms): 274 to 519 s each on 16 vCPUs (AMD EPYC, Intel Xeon).", "levels of the glass in our DFT code, once with HSE06 and twice with dielectric-dependent PBE0, 6 runs (99 atoms): 221 to 609 s each on 16 vCPUs (AMD EPYC, Intel Xeon).", "melt and quench of the insulator on the channel with PET-MAD, 10 runs (273 atoms): 717 to 2,547 s each on 16 vCPUs (AMD EPYC, Intel Xeon).", "r²SCAN relaxation of the stack in our DFT code, 10 runs (369 atoms): 213 to 732 s each on 16 vCPUs (AMD EPYC, Intel Xeon)."]}